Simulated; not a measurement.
{"formula": "CaHfGe2O7", "space_group": "C2", "property": "band gap under pressure", "method": {"name": "r²SCAN, from cells of slightly less and more volume with the shape and atoms relaxed, at 0 K", "program": "dft", "known_error": "In our tests of r²SCAN on nine mostly stiff crystals without moments, the gap's dE/d ln V was on average 1.0 eV from the measured one and its dE/dP 7 meV per GPa, though a soft crystal's error per GPa can be many times that."}, "notes": ["The slopes leave out spin–orbit coupling, which can change them.", "The remaining notes are on the crystal's structure and ground state.", "The gap in r²SCAN is typically 20 to 30% too narrow, by our tests."], "caution": "Some of these results are doubtful; see the notes after them.", "structure": {"cell": {"a": 6.995, "b": 8.765, "c": 4.871, "beta": 101.55}, "sites": [["Ca", "2a", 0, 0, 0], ["Hf", "2a", 0, 0.6055, 0], ["Ge", "4c", 0.2196, 0.2814, 0.42], ["O", "2b", 0, 0.2098, 0.5], ["O", "4c", 0.1109, 0.7907, 0.2673], ["O", "4c", 0.1874, 0.4514, 0.2303], ["O", "4c", 0.2299, 0.6336, 0.7959]], "relaxed_in": "r²SCAN", "starting_structure": "a calculated one from the Open Quantum Materials Database"}, "values": {"gap_slope_with_pressure_meV_per_GPa": null, "gap_slope_with_log_volume_eV": null, "least_direct_gap_slope_with_log_volume_eV": null, "hydrostatic_bulk_modulus_GPa": 128}, "ground_state": {"method": "r²SCAN", "program": "dft", "energy_above_hull_meV_per_atom": 0, "band_gap_eV": 4.74, "band_gap_with_spin_orbit_eV": 4.74, "magnetic_order": "none"}, "notes_on_the_results": {"notes": ["With 2% less and more volume (steps of 0.02 in ln V), and the shape and atoms relaxed, the pressure changes by +2.59 and −2.53 GPa, which is a bulk modulus of 128 GPa. Each 1% of volume changes a by 0.25%, b by 0.50% and c by 0.30%, and the angles too.", "The r²SCAN gap changes by +72 meV when squeezed and by −86 meV when stretched. Those make no single slope. The squeezed side alone gives a dE/d ln V of −3.60 eV and the stretched side −4.31, and neither counts as a result.", "The least direct gap changes by +72 meV when squeezed and by −86 meV when stretched. Those make no single slope. The squeezed side alone gives a dE/d ln V of −3.60 eV and the stretched side −4.31, and neither counts as a result.", "Its elastic constants didn't settle whether the structure is mechanically stable, and these results are for it with its symmetry kept."]}, "run_times": {"this_property": ["r²SCAN relaxation in a fixed cell, 7 runs (11 atoms, 288 k-points): from 17 s (2 steps) to 43 s (6 steps) on 16 vCPUs (AMD EPYC), summing to 3.2 min.", "r²SCAN single point with band energies, 3 runs (11 atoms): from 23 s (75 k-points, bands at 74 k-points) to 24 s (60 k-points, bands at 80 k-points) on 4 vCPUs (AMD EPYC), summing to 70 s.", "Together these used 56 vCPU-minutes."]}}